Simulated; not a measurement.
{"formula": "LuVO3", "space_group": "Pnma", "property": "effective masses", "method": {"name": "r²SCAN+U without spin–orbit coupling or phonons, as the bare bands' conductivity masses, averaged over each edge's carriers at 300 K", "program": "The DFT code and BoltzTraP2 26.3.1"}, "notes": ["A carrier's mass is the harmonic mean over directions.", "The distance to the next band is the least at one k-point, among the states within 0.1 eV of the edge.", "A density-of-states mass is that of one band with both spins which would hold as many carriers.", "r²SCAN puts lutetium's filled 4f level too high, so it may form the valence top here or mix into it, where a real crystal's doesn't.", "The moments are held in their order, which a real crystal may have lost at 300 K. Another order, even of nearly the same energy, can halve or double a heavy mass.", "These masses can depend strongly on the U, and with the same U two codes differed by a quarter in one of our tests. Real carriers in such a crystal may hop as small polarons, which are left out.", "Coordinates of k are in the reciprocal axes of the conventional cell.", "The remaining notes are on the crystal's structure and ground state.", "In our tests on oxides, the gap in r²SCAN with a U missed measured ones by 0.5 eV on average, and was about as often too wide as too narrow.", "r²SCAN+U can choose the wrong magnetic order, or give one to a crystal that really has none."], "caution": "Some of these results are doubtful; see the notes after them.", "values": {"electron_mass_mₑ": 4.2, "electron_masses_by_direction_mₑ": {"along b": 2.6, "along a": 5.7, "along c": 6.6}, "electron_density_of_states_mass_mₑ": 5.2, "effective_density_of_conduction_states_at_300_K_per_cm3": 2.9e+20, "conduction_bottom_at": "near k = (0.37, 0, 0)", "distance_to_the_next_conduction_band_of_its_spin_eV": 0.0, "distance_to_the_conduction_bottom_of_the_other_spin_eV": 0.98, "hole_mass_mₑ": 7.4, "hole_masses_by_direction_mₑ": {"along c": 5.3, "along a": 5.3, "along b": 33}, "hole_density_of_states_mass_mₑ": 9.0, "effective_density_of_valence_states_at_300_K_per_cm3": 6.8e+20, "valence_top_at": "near k = (0.23, 0, 0)", "distance_to_the_next_valence_band_of_its_spin_eV": 0.0, "distance_to_the_valence_top_of_the_other_spin_eV": 2.39}, "structure": {"cell": {"a": 5.634, "b": 7.479, "c": 5.195}, "sites": [["Lu", "4c", 0.0737, 0.25, 0.4784], ["V", "4a", 0, 0, 0], ["O", "4c", 0.4494, 0.25, 0.6252], ["O", "8d", 0.1863, 0.5617, 0.6912]], "relaxed_in": "r²SCAN+U (U = 1 eV on V)", "starting_structure": "a calculated one from the Materials Project"}, "ground_state": {"method": "r²SCAN+U", "program": "dft", "energy_above_hull_meV_per_atom": 0, "magnetic_order": "ferromagnetic"}, "notes_on_the_results": {"notes": ["HSE06 puts the conduction bottom near k = (0.23, 0, 0), so the electrons' masses may differ from these.", "The gap of these bands, 1.03 eV, is well under HSE06's, 2.47, but HSE06 can overstate the gaps of such compounds, so either may be the nearer."], "on_the_method": {"known_error": "We have no test on magnets or on bands as narrow as its electrons' and holes', whose masses depend strongly on the functional and the U, and whose real carriers often hop as small polarons."}}, "run_times": {"this_property": ["r²SCAN+U single point with band energies, 7 runs (20 atoms, 192 k-points, spin-polarised): from 40 s (bands at 54 k-points) to 1.7 min (bands at 320 k-points) on 16 vCPUs, summing to 8.7 min.", "BoltzTraP2, band interpolation and Boltzmann transport (20 atoms, 12 bands, 602 irreducible k-points): 25 s on 4 vCPUs (Intel Xeon).", "Together these used 2.4 vCPU-hours."]}}